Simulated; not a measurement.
{"series": "Guests making the same hops into vacancies of amorphous Ni₆₀Nb₄₀, in which only the guest changes", "guest": "Bi", "host": "amorphous Ni₆₀Nb₄₀", "what": "One Bi atom on a site of Nb or Ni, hopping into a vacancy of that site's element beside it. A real glass needn't diffuse by vacancies, which can close up, above all when it's warm.", "method": "Plane-wave PAW DFT in our DFT code, in neutral cells at the host's own lattice, with a Gaussian smearing of 0.1 eV and no vibrational terms. r²SCAN relaxed the atoms to about 0.025 eV/Å, and ran climbing-image elastic bands to 0.06, at the one k-point (¼, ¼, ¼) and without the program's default test that a top has only one unstable direction. Its energies are single points with a search for lower electronic states, on a shifted 2×2×2 mesh, with a smooth cutoff centred on 510 eV, and are extrapolated to no smearing. PBEsol and RPBE have the same structures, scaled to the host's volume in that functional, with no relaxation or search of their own, so a very low barrier can come out negative. They start from r²SCAN's state, or for a foreign guest from V to Ni afresh, with a moment on it.", "search": "The learned potential PET-MAD-S 1.6 tried 96 random vacancies, each with up to three of its nearest like atoms. 64 stayed open at both ends of a hop with a barrier, and each took its easiest such hop. r²SCAN ran 12 of them for the host's own atom, and these are among those that it confirmed. So they aren't a fair sample of all its sites, and probably favour that atom over a guest. A guest starts from that atom's band. The potential also relaxed three bowed paths for it, and r²SCAN ran the lowest that went another way, if that was about as low. Other neighbours' hops, and the vacancy's way back round the guest, weren't tried.", "definitions": "The substitution energy is that of exchanging a host atom for the guest, with both elements as reservoirs. It and the binding count from any lower state to which the host relaxed once its atom was put back (host_settled_by_eV). A vacancy's formation energy is against its own element too. The binding is positive where the guest makes the vacancy cheaper to form. The barrier is the path's top over its start. The activation over the host's own atom is the guest's barrier, less that atom's on the same hop and less the binding. An element's reference is its crystal, relaxed in each functional: rhombohedral Bi; body-centred cubic Nb; face-centred cubic Ni (μB an atom: 0.7 in r²SCAN, 0.6 in PBEsol, 0.7 in RPBE). A rate is (kT/h) exp(−barrier/kT), with that prefactor assumed, for a guest that is already at the start. It ignores the hop back, and so is no rate of diffusion. Neighbours lie within 0.45 Å of the sum of the two covalent radii. Charges and volumes are Bader's, and are null where the program warned of unstable basins at or beside the guest, and for Be, whose charges proved erratic. Moments are Hirshfeld's, and in a host that is otherwise no magnet a small one on the cell alone may be an artefact. atoms_near lists those within 3.6 Å of the guest, by their x, y and z from it in Å. band is at the one k-point, and gives each image's distance of the guest from its start in Å, and its energy in eV. Of the other bands, an unfinished one was usually stopped as too high, so its top is no saddle, and one to no well ends under 0.05 eV below its top. band's_warnings are the program's own codes. estimated_change_at_a_relaxed_volume_eV comes from the pressures and the bulk modulus, and isn't included in any value.", "lab_check": "This missed its check. In 14 cases in glasses of metals alone, changes between guests in the main method's mean activation over the host's own atom were set against those in measured activation energies of diffusion (Hahn et al., 1987; Dörner and Mehrer, 1991; Sharma et al., 1994; Faupel et al., 2003). They were off by a mean of 0.28 eV, or 99% of their measured size, and 3 of the 6 over 0.3 eV had the right sign. No barrier, binding, substitution energy or vacancy's energy was checked by itself.", "known_errors": "Sites differ, and one guest's barriers in one host scatter by a median 60% of their mean. A missed path leaves a barrier too high. Twice as many bowed paths from another seed moved 48 barriers by a mean of 0.000 eV (0.0% of their mean size). Going from the one k-point to the mesh moved 1309 barriers of voids and vacancies by a mean of 0.05 eV (5% of their mean size), and a 3×3×3 mesh then moved 16 voids' barriers by a mean of 0.02 eV (1% of their mean size). VASP's r²SCAN, on the same structures, differed from 23 barriers by a mean of 0.005 eV (0.5% of their mean size). The test of a top's order left 13 voids' barriers unchanged, 12 of them in metallic glasses. Three more, in trial cells of nitrides, gave no comparison, as the repeat found a lower start. No larger cell was tried.", "the_host": {"cells": "3 periodic cells with no surface, chosen from four or five for a low energy and no strong Bragg peak, though so small a cell can be partly ordered or demixed. Learned potentials quenched them from the melt (NEP89, under 1 GPa, at about 1, 2 and 6 K/ps). The learned PET-MAD-S 1.6 annealed each briefly and kept whichever of 580 or more local disturbances, swaps of unlike atoms among them, lowered it, and r²SCAN relaxed it to about zero stress. Such a glass can still settle further, and a deposited film can be more porous, less pure or crystalline.", "atoms_in_a_cell": {"Nb": 40, "Ni": 60}, "in_r²SCAN_without_spin": {"density_g_cm3": 8.9, "one_cell's_rough_bulk_modulus_GPa": 210, "states_at_the_Fermi_level_per_eV_and_atom": 0.9, "mean_Bader_charges_e": {"Nb": 0.94, "Ni": -0.62}}}, "over_the_hops": {"on_Nb_sites": {"substitution_energy_eV": {"count": 2, "mean": {"r²SCAN": 1.06, "PBEsol": 0.9, "RPBE": 1.04}, "r²SCAN's_range": [0.82, 1.31], "r²SCAN's_standard_error": 0.24, "methods'_agreement_beyond_0.05_eV": {"on_each_member's_sign": {"agree": 2, "disagree": 0}, "on_each_pair's_order": {"agree": 1, "disagree": 0}}}, "binding_to_the_vacancy_eV": {"count": 1, "mean": {"r²SCAN": 0.1, "PBEsol": 0.1, "RPBE": 0.13}, "methods'_agreement_beyond_0.05_eV": {"on_each_member's_sign": {"agree": 1, "disagree": 0}}}, "barrier_eV": {"count": 2, "mean": {"r²SCAN": 0.37, "PBEsol": 0.35, "RPBE": 0.34}, "r²SCAN's_range": [0.34, 0.4], "r²SCAN's_standard_error": 0.03, "methods'_agreement_beyond_0.05_eV": {"on_each_member's_sign": {"agree": 2, "disagree": 0}, "on_each_pair's_order": {"agree": 0, "disagree": 0, "too_close_to_tell": 1}}}, "activation_over_the_host's_own_atom_eV": {"count": 1, "mean": {"r²SCAN": -0.53, "PBEsol": -0.57, "RPBE": -0.55}, "methods'_agreement_beyond_0.05_eV": {"on_each_member's_sign": {"agree": 1, "disagree": 0}}}}, "on_Ni_sites": {"substitution_energy_eV": {"count": 2, "mean": {"r²SCAN": 2.02, "PBEsol": 1.95, "RPBE": 2.01}, "r²SCAN's_range": [1.95, 2.08], "r²SCAN's_standard_error": 0.07, "methods'_agreement_beyond_0.05_eV": {"on_each_member's_sign": {"agree": 2, "disagree": 0}, "on_each_pair's_order": {"agree": 0, "disagree": 0, "too_close_to_tell": 1}}}, "binding_to_the_vacancy_eV": {"count": 1, "mean": {"r²SCAN": 0.49, "PBEsol": 0.49, "RPBE": 0.47}, "methods'_agreement_beyond_0.05_eV": {"on_each_member's_sign": {"agree": 1, "disagree": 0}}}, "barrier_eV": {"count": 1, "mean": {"r²SCAN": 0.18, "PBEsol": 0.17, "RPBE": 0.06}, "methods'_agreement_beyond_0.05_eV": {"on_each_member's_sign": {"agree": 1, "disagree": 0}}}, "activation_over_the_host's_own_atom_eV": {"count": 1, "mean": {"r²SCAN": -0.61, "PBEsol": -0.58, "RPBE": -0.58}, "methods'_agreement_beyond_0.05_eV": {"on_each_member's_sign": {"agree": 1, "disagree": 0}}}}}, "hops": [{"hop": 1, "cell": 1, "between_sites_of": "Nb", "no_binding": "Beside the vacancy the guest led to an arrangement that is lower for the host's own atom too, and that gain would count as binding.", "barrier_eV": {"r²SCAN": 0.4, "PBEsol": 0.33, "RPBE": 0.32}, "end_over_start_eV": {"r²SCAN": 0.04, "PBEsol": -0.01, "RPBE": 0.07}, "substitution_energy_eV": {"r²SCAN": 0.82, "PBEsol": 0.65, "RPBE": 0.84}, "barrier_of_the_host's_own_atom_eV": {"r²SCAN": 0.83, "PBEsol": 0.89, "RPBE": 0.91}, "vacancy's_formation_energy_with_no_guest_eV": {"r²SCAN": 2.83, "PBEsol": 2.92, "RPBE": 2.54}, "log10_of_the_hop's_rate_per_s": {"100 °C": {"r²SCAN": 7.5, "PBEsol": 8.5, "RPBE": 8.6, "spread": 1.1}, "400 °C": {"r²SCAN": 10.2, "PBEsol": 10.7, "RPBE": 10.8, "spread": 0.6}}, "in_r²SCAN": {"with_no_vacancy": {"distance_from_the_site_Å": 0.1, "neighbours": {"Nb": {"count": 8, "shortest_Å": 2.94, "mean_Å": 3.04}, "Ni": {"count": 7, "shortest_Å": 2.81, "mean_Å": 2.96}}, "charge_e": -0.4, "volume_Å³": 22.4, "moment_μB": 0.0}, "at_the_start": {"neighbours": {"Nb": {"count": 7, "shortest_Å": 2.86, "mean_Å": 3.1}, "Ni": {"count": 6, "shortest_Å": 2.73, "mean_Å": 2.9}}, "charge_e": -0.27, "volume_Å³": 23.6, "moment_μB": 0.0, "atoms_near": "Ni 1.89 -0.72 1.82; Ni 1.21 -2.52 0.07; Ni 0.23 -1.83 -2.16; Nb -0.03 1.02 -2.67; Ni 2.12 1.85 -0.53; Nb -0.52 -2.12 2.02; Nb 1.23 1.99 1.90; Ni -1.95 -0.61 -2.28; Ni -2.32 1.68 -1.15; Nb -3.05 -0.41 0.29; Nb -1.48 -2.77 -0.61; Ni 0.07 0.27 3.24; Nb -2.00 1.99 1.62; Nb -0.46 3.27 -0.15"}, "at_the_top": {"neighbours": {"Nb": {"count": 4, "shortest_Å": 2.85, "mean_Å": 3.22}, "Ni": {"count": 4, "shortest_Å": 2.55, "mean_Å": 2.63}}, "charge_e": -0.01, "volume_Å³": 24.3, "moment_μB": 0.0, "atoms_near": "Ni 0.76 -0.78 2.31; Ni 0.03 -2.56 0.43; Ni 1.10 2.34 -0.41; Ni -0.93 -1.83 -1.81; Nb -1.22 1.01 -2.37; Nb 0.13 1.99 2.26; Ni 2.45 -1.92 0.99; Ni 1.32 -2.53 -1.67; Ni 1.45 1.32 -2.68; Nb 3.12 0.62 1.49; Nb -1.63 -2.05 2.36"}, "moving_most_across_the_top": "the guest", "at_the_end": {"neighbours": {"Nb": {"count": 4, "shortest_Å": 2.92, "mean_Å": 3.16}, "Ni": {"count": 8, "shortest_Å": 2.59, "mean_Å": 2.75}}, "charge_e": -0.04, "volume_Å³": 22.7, "moment_μB": 0.0}, "jump_Å": 2.25, "neighbours_left_behind": 7, "other_atoms_that_moved_over_1_Å": [], "band": [[0.0, 0.0], [0.1, 0.05], [0.2, 0.1], [0.7, 0.29], [1.2, 0.4], [1.7, 0.29], [2.0, 0.21], [2.1, 0.15], [2.2, 0.09], [2.2, 0.03]], "moved_with_spin": false, "rise_in_the_cell's_pressure_from_start_to_top_GPa": 0.23, "estimated_change_at_a_relaxed_volume_eV": {"barrier": 0.0}}}, {"hop": 2, "cell": 1, "between_sites_of": "Nb", "barrier_eV": {"r²SCAN": 0.34, "PBEsol": 0.36, "RPBE": 0.37}, "end_over_start_eV": {"r²SCAN": 0.02, "PBEsol": 0.07, "RPBE": 0.1}, "substitution_energy_eV": {"r²SCAN": 1.31, "PBEsol": 1.15, "RPBE": 1.25}, "binding_to_the_vacancy_eV": {"r²SCAN": 0.1, "PBEsol": 0.1, "RPBE": 0.13}, "activation_over_the_host's_own_atom_eV": {"r²SCAN": -0.53, "PBEsol": -0.57, "RPBE": -0.55}, "barrier_of_the_host's_own_atom_eV": {"r²SCAN": 0.77, "PBEsol": 0.83, "RPBE": 0.78}, "vacancy's_formation_energy_with_no_guest_eV": {"r²SCAN": 2.2, "PBEsol": 2.27, "RPBE": 2.02}, "log10_of_the_hop's_rate_per_s": {"100 °C": {"r²SCAN": 8.3, "PBEsol": 8.0, "RPBE": 7.9, "spread": 0.4}, "400 °C": {"r²SCAN": 10.6, "PBEsol": 10.4, "RPBE": 10.4, "spread": 0.2}}, "in_r²SCAN": {"with_no_vacancy": {"distance_from_the_site_Å": 0.1, "neighbours": {"Nb": {"count": 5, "shortest_Å": 2.87, "mean_Å": 3.05}, "Ni": {"count": 8, "shortest_Å": 2.54, "mean_Å": 2.75}}, "charge_e": -0.03, "volume_Å³": 20.2, "moment_μB": 0.0}, "at_the_start": {"neighbours": {"Nb": {"count": 4, "shortest_Å": 2.84, "mean_Å": 3.11}, "Ni": {"count": 10, "shortest_Å": 2.51, "mean_Å": 2.84}}, "charge_e": 0.06, "volume_Å³": 20.7, "moment_μB": 0.0, "atoms_near": "Ni 0.24 -1.92 -1.60; Ni 1.64 0.31 -2.00; Ni 1.48 -0.14 2.23; Ni -0.91 -0.48 2.51; Ni 2.18 -1.72 -0.25; Nb -2.79 0.19 0.51; Ni 0.94 2.76 -0.08; Ni -2.14 -1.34 -1.56; Ni -1.50 2.57 -0.26; Nb -0.50 2.17 2.04; Nb 2.93 0.71 0.28; Ni -1.77 -2.24 1.05; Ni -0.50 -0.03 -3.11; Ni -2.33 1.20 -2.13; Nb 0.19 2.51 -2.51"}, "at_the_top": {"neighbours": {"Nb": {"count": 4, "shortest_Å": 3.13, "mean_Å": 3.29}, "Ni": {"count": 6, "shortest_Å": 2.44, "mean_Å": 2.65}}, "charge_e": 0.13, "volume_Å³": 22.4, "moment_μB": 0.0, "atoms_near": "Ni -1.25 0.54 2.02; Ni 1.97 -0.75 -1.23; Ni -0.15 -0.73 -2.42; Ni -2.24 -1.29 0.55; Ni 1.25 1.31 2.01; Nb 2.52 1.79 -0.45; Nb -2.90 1.19 -0.31; Ni 1.15 1.38 -2.60; Ni 3.11 -0.41 0.90; Ni 0.57 -3.11 -1.00; Nb -0.69 3.02 1.19; Ni -2.51 -0.25 -2.34; Ni -0.88 -3.21 1.07; Nb -1.81 -2.63 -1.57"}, "moving_most_across_the_top": "the guest", "at_the_end": {"neighbours": {"Nb": {"count": 5, "shortest_Å": 3.14, "mean_Å": 3.29}, "Ni": {"count": 8, "shortest_Å": 2.45, "mean_Å": 2.7}}, "charge_e": 0.1, "volume_Å³": 21.4, "moment_μB": 0.0}, "jump_Å": 2.23, "neighbours_left_behind": 8, "other_atoms_that_moved_over_1_Å": [], "band": [[0.0, 0.0], [0.2, 0.03], [0.5, 0.1], [0.8, 0.19], [1.3, 0.27], [1.8, 0.16], [2.2, 0.02]], "moved_with_spin": false, "rise_in_the_cell's_pressure_from_start_to_top_GPa": 0.45, "estimated_change_at_a_relaxed_volume_eV": {"barrier": 0.01}}}, {"hop": 3, "cell": 2, "between_sites_of": "Ni", "no_barrier": "The guest hardly rests at its start, as its path rises by under 0.05 eV, on the band or in the single points.", "no_binding": "The pair falls from its start with hardly any barrier, so that is no resting place.", "substitution_energy_eV": {"r²SCAN": 1.95, "PBEsol": 1.92, "RPBE": 1.94}, "barrier_of_the_host's_own_atom_eV": {"r²SCAN": 0.36, "PBEsol": 0.36, "RPBE": 0.3}, "vacancy's_formation_energy_with_no_guest_eV": {"r²SCAN": 2.02, "PBEsol": 2.16, "RPBE": 1.91}, "in_r²SCAN": {"with_no_vacancy": {"distance_from_the_site_Å": 0.2, "neighbours": {"Nb": {"count": 6, "shortest_Å": 2.77, "mean_Å": 2.94}, "Ni": {"count": 5, "shortest_Å": 2.56, "mean_Å": 2.64}}, "charge_e": -0.42, "volume_Å³": 21.1, "moment_μB": 0.0}, "at_the_start": {"neighbours": {"Nb": {"count": 6, "shortest_Å": 2.76, "mean_Å": 3.01}, "Ni": {"count": 4, "shortest_Å": 2.45, "mean_Å": 2.66}}, "charge_e": -0.38, "volume_Å³": 23.0, "moment_μB": 0.0, "atoms_near": "Ni 1.84 0.93 1.34; Ni -1.35 1.52 -1.74; Ni 2.39 0.68 -1.00; Nb 0.53 -0.69 -2.62; Ni 0.79 2.46 -1.12; Nb -1.56 -2.40 0.00; Nb -0.58 -1.13 2.60; Nb -2.57 1.08 0.89; Nb 0.21 2.93 1.19; Ni -0.44 1.42 2.92; Nb -2.39 -0.52 -2.46; Ni 0.78 -3.17 -1.48"}}}, {"hop": 4, "cell": 3, "between_sites_of": "Ni", "barrier_eV": {"r²SCAN": 0.18, "PBEsol": 0.17, "RPBE": 0.06}, "end_over_start_eV": {"r²SCAN": -0.61, "PBEsol": -0.62, "RPBE": -0.61}, "substitution_energy_eV": {"r²SCAN": 2.08, "PBEsol": 1.97, "RPBE": 2.09}, "binding_to_the_vacancy_eV": {"r²SCAN": 0.49, "PBEsol": 0.49, "RPBE": 0.47}, "activation_over_the_host's_own_atom_eV": {"r²SCAN": -0.61, "PBEsol": -0.58, "RPBE": -0.58}, "barrier_of_the_host's_own_atom_eV": {"r²SCAN": 0.3, "PBEsol": 0.25, "RPBE": 0.17}, "vacancy's_formation_energy_with_no_guest_eV": {"r²SCAN": 1.45, "PBEsol": 1.59, "RPBE": 1.39}, "log10_of_the_hop's_rate_per_s": {"100 °C": {"r²SCAN": 10.4, "PBEsol": 10.7, "RPBE": 12.1, "spread": 1.7}, "400 °C": {"r²SCAN": 11.8, "PBEsol": 11.9, "RPBE": 12.7, "spread": 0.9}}, "in_r²SCAN": {"with_no_vacancy": {"distance_from_the_site_Å": 0.3, "neighbours": {"Nb": {"count": 7, "shortest_Å": 2.79, "mean_Å": 2.96}, "Ni": {"count": 5, "shortest_Å": 2.53, "mean_Å": 2.74}}, "charge_e": -0.43, "volume_Å³": 21.5, "moment_μB": 0.0}, "at_the_start": {"neighbours": {"Nb": {"count": 7, "shortest_Å": 2.79, "mean_Å": 2.94}, "Ni": {"count": 3, "shortest_Å": 2.5, "mean_Å": 2.59}}, "charge_e": -0.5, "volume_Å³": 22.7, "moment_μB": 0.0, "atoms_near": "Ni -0.70 -0.61 2.33; Ni 2.34 -0.66 -0.92; Ni -2.34 0.49 -1.22; Nb -0.28 2.19 -1.71; Nb 0.24 -2.24 -1.72; Nb -2.52 -1.34 0.60; Nb 2.30 1.83 0.00; Nb 1.97 -0.58 2.14; Nb 0.11 1.93 2.28; Nb -0.11 -2.94 1.21; Ni -0.94 -0.35 -3.04"}, "at_the_top": {"neighbours": {"Nb": {"count": 7, "shortest_Å": 2.7, "mean_Å": 3.0}, "Ni": {"count": 3, "shortest_Å": 2.44, "mean_Å": 2.71}}, "charge_e": -0.43, "volume_Å³": 22.9, "moment_μB": 0.0, "atoms_near": "Ni -0.19 -1.29 2.06; Ni -1.86 -0.29 -1.69; Nb 0.30 1.52 -2.22; Nb 0.76 1.39 2.22; Nb -2.07 -2.06 0.27; Nb 0.50 -2.47 -1.53; Nb 2.80 1.19 -0.31; Nb 2.35 -1.20 1.68; Ni 2.68 -1.12 -1.23; Ni -2.02 2.22 -1.08; Ni 1.16 3.18 0.19; Nb -2.27 0.26 2.67; Ni -3.53 0.03 0.27"}, "moving_most_across_the_top": "the guest", "at_the_end": {"neighbours": {"Nb": {"count": 4, "shortest_Å": 2.72, "mean_Å": 2.89}, "Ni": {"count": 6, "shortest_Å": 2.5, "mean_Å": 2.64}}, "charge_e": -0.22, "volume_Å³": 21.2, "moment_μB": 0.0}, "jump_Å": 2.38, "neighbours_left_behind": 5, "other_atoms_that_moved_over_1_Å": ["Nb 1.0"], "band": [[0.0, 0.0], [0.3, 0.07], [0.9, 0.13], [1.4, -0.04], [1.9, -0.32], [2.3, -0.54], [2.4, -0.58]], "moved_with_spin": false, "rise_in_the_cell's_pressure_from_start_to_top_GPa": 0.15, "estimated_change_at_a_relaxed_volume_eV": {"barrier": -0.01}}}], "run_times": ["r²SCAN relaxations and elastic bands in our DFT code, for a hop into a vacancy, 4 runs (99 atoms): 28 to 43 s each on one H200.", "searches for lower electronic states, and single points in r²SCAN, PBEsol and RPBE, in our DFT code, 7 runs (99 to 100 atoms): 40 to 126 s each on one H200.", "a search for paths on the learned potential PET-MAD-S 1.6, 4 runs (99 atoms): 168 to 723 s each on 4 vCPUs (AMD EPYC, Intel Xeon).", "r²SCAN relaxations and elastic bands in our DFT code, for a hop into a vacancy, 4 runs (99 atoms): 24 to 44 s each on one H100.", "searches for lower electronic states, and single points in r²SCAN, PBEsol and RPBE, in our DFT code, 8 runs (99 to 100 atoms): 41 to 144 s each on one H100.", "r²SCAN relaxations in our DFT code, of a guest on the host's site, 4 runs (100 atoms): 155 to 297 s each on 8 vCPUs (AMD EPYC 9755).", "r²SCAN relaxation of an element's crystal in our DFT code, 3 runs (1 to 2 atoms): 7 to 18 s each on 8 vCPUs (AMD EPYC).", "PBEsol relaxation of an element's crystal in our DFT code, 3 runs (1 to 2 atoms): 7 to 12 s each on 8 vCPUs (AMD EPYC).", "RPBE relaxation of an element's crystal in our DFT code, 3 runs (1 to 2 atoms): 6 to 13 s each on 8 vCPUs (AMD EPYC)."]}